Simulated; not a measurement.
{"material": "amorphous Si₇₅C₂₅ at 2.384 g/cm³", "family": "covalent amorphous films", "design": {"base": "Si", "second": "C", "second_percent": 25, "third": null, "third_percent": 0, "fourth": null, "fourth_percent": 0, "packing": 98}, "nominal_atomic_percent": {"C": 25.0, "Si": 75.0}, "method": "One cell of this glass, which learned potentials quenched from the melt and DFT then relaxed. One cell's values scatter about the glass's. Springs hindered gas molecules from forming while it was hot, and where there is Si they also hinder any O from bonding to C or H. The density is an input. So fast a quench leaves far more dangling bonds than a real film has, and the composition may really crystallise or unmix. VASP then calculated the cells in r²SCAN+rVV10 at one k-point, without spin. A cell counts as relaxed if no force is over 0.15 eV/Å. A learned potential proposes how the ions follow a strain or a field, and directions in which it slides are pinned. That can leave one cell's modulus a fifth too high. The moduli are Voigt's averages, an upper bound. Neighbours are counted within 0.4 Å of the sum of their covalent radii but not across four-membered rings, and their means are over the atoms other than hydrogen. The mean bond length averages each kind of bond's median, and leaves out bonds to hydrogen. The formation energy is from the elements' crystals and molecules, whose runs had their own cutoff and k-meshes, with no correction. The electrons' responses are plain r²SCAN's. The spectrum is of independent electrons on a finer mesh, with the empty bands raised by HSE06's shift. The index is at 633 nm, from ε∞ in a finite field, with that spectrum's dispersion. A defect's absorption can pull a cell's index below √ε∞.", "check_against_measurements": {"summary": "Against measurements on deposited films, at their measured densities, this method's mean error, and its root-mean-square error in a change, were: Young's modulus 15% high and 31% (9 cases, and 4 with no value); index 31% high and 76% (10 cases, and 7 with no value); dielectric constant κ 4% low and 23% (13 cases, and 1 with no value). Over amorphous materials of all sorts, they were 1% high and 2% for 50 bond lengths, and 1% high and 13% for 53 coordination numbers. The index did no better than predicting no change. No formation energy or thermal conductivity was compared.", "properties": {"Young's modulus": {"bar": "missed, with an error in a change of 31%, against a bar of 22% and 143% for predicting no change", "least_change_taken_as_resolved": "37%"}, "dielectric constant κ": {"bar": "missed, with an error in a change of 23%, against a bar of 15% and 40% for predicting no change", "least_change_taken_as_resolved": "27%"}, "mean bond length": {"bar": "missed, with an error in a change of 2.7% among films, against a bar of 2% and 22% for predicting no change", "least_change_taken_as_resolved": "4%"}, "mean coordination number": {"bar": "missed, with an error in a change of 13% (15% among films), against a bar of 10% and 69% for predicting no change", "least_change_taken_as_resolved": "17%"}}, "failed": {"refractive index": "an error in a change of 76%, against a bar of 3.5% and 18% for predicting no change"}}, "atoms_in_the_cell": {"C": 25, "Si": 75}, "density_g_per_cm3": 2.384, "youngs_modulus_gpa": 131.175, "mean_coordination": 3.9, "mean_bond_length_angstrom": 2.151, "formation_energy_ev_per_atom": 0.283, "pressure_gpa": -3.592, "bulk_modulus_gpa": 69.931, "shear_modulus_gpa": 55.238, "failures": [], "structure_from_the_learned_potential": {"cubic_cell_side_angstrom": 11.879, "positions_angstrom": {"C": [[7.83, 6.477, 9.685], [11.72, 6.823, 0.933], [5.334, 3.845, 2.73], [9.587, 7.503, 7.464], [2.467, 5.382, 1.927], [0.373, 8.853, 10.569], [2.631, 3.424, 9.931], [4.874, 2.887, 7.491], [4.6, 5.675, 8.814], [2.333, 6.414, 10.956], [6.447, 8.029, 8.069], [4.794, 4.823, 11.738], [0.203, 6.445, 6.91], [0.43, 4.017, 0.069], [11.389, 6.278, 9.915], [3.171, 0.745, 8.532], [1.155, 0.927, 11.147], [6.929, 3.708, 9.59], [5.238, 1.873, 10.483], [2.665, 2.766, 1.4], [9.718, 4.49, 8.276], [9.274, 4.584, 11.388], [7.206, 2.7, 0.681], [7.215, 5.22, 7.037], [8.26, 3.35, 3.514]], "Si": [[1.794, 1.381, 7.409], [9.424, 10.452, 5.878], [6.004, 3.422, 11.222], [11.8, 1.433, 2.73], [2.316, 1.151, 2.332], [11.054, 4.61, 10.741], [8.135, 1.749, 6.434], [3.968, 2.281, 9.152], [5.03, 4.809, 4.326], [10.589, 5.777, 2.128], [10.791, 9.485, 2.74], [1.533, 5.114, 6.745], [8.645, 8.321, 2.923], [7.206, 3.925, 2.146], [3.693, 1.008, 4.364], [6.727, 5.977, 5.406], [10.704, 6.14, 8.21], [3.604, 6.427, 7.316], [11.282, 3.497, 1.603], [3.915, 3.021, 5.764], [7.879, 6.827, 7.87], [10.903, 7.58, 11.195], [2.687, 7.171, 2.397], [7.447, 7.568, 0.927], [9.048, 2.852, 0.174], [8.566, 5.531, 0.996], [1.722, 2.734, 11.538], [10.422, 11.629, 1.768], [5.492, 1.934, 3.187], [7.608, 10.021, 4.181], [9.457, 9.36, 8.047], [9.505, 1.496, 10.203], [5.867, 4.379, 8.138], [4.491, 11.458, 7.834], [0.224, 11.514, 7.67], [6.968, 1.791, 9.511], [0.672, 8.286, 1.805], [10.262, 0.71, 6.396], [9.494, 4.054, 4.596], [7.277, 9.42, 9.093], [6.059, 1.324, 7.422], [8.639, 4.023, 6.819], [4.391, 7.155, 3.889], [1.648, 9.472, 11.869], [5.922, 6.914, 9.525], [7.673, 1.763, 4.119], [11.335, 10.196, 9.601], [3.943, 4.204, 1.461], [1.121, 7.28, 9.807], [8.124, 11.831, 2.627], [1.652, 3.883, 2.687], [5.25, 9.222, 4.743], [1.424, 9.88, 6.357], [3.658, 10.788, 5.645], [3.27, 7.749, 0.107], [1.775, 0.046, 9.569], [1.304, 3.411, 8.489], [9.479, 6.406, 4.159], [4.896, 0.27, 11.401], [10.732, 7.343, 5.91], [8.419, 4.765, 9.764], [5.39, 6.758, 11.832], [5.481, 7.751, 6.494], [6.466, 0.997, 1.249], [11.352, 9.422, 5.025], [1.618, 3.446, 5.105], [5.265, 10.373, 9.804], [1.28, 5.644, 0.469], [11.323, 2.332, 4.876], [2.467, 11.718, 0.278], [11.172, 0.111, 11.241], [1.558, 7.7, 7.535], [8.427, 7.94, 10.726], [3.53, 5.08, 10.292], [10.83, 3.14, 9.0]]}}, "structure_relaxed_by_dft": {"cubic_cell_side_angstrom": 11.879, "positions_angstrom": {"C": [[7.87, 6.485, 9.713], [11.775, 6.811, 0.937], [5.296, 3.785, 2.756], [9.627, 7.545, 7.446], [2.499, 5.362, 1.941], [0.415, 8.804, 10.686], [2.644, 3.413, 9.949], [4.83, 2.861, 7.513], [4.633, 5.698, 8.85], [2.375, 6.399, 10.961], [6.516, 8.067, 8.091], [4.813, 4.799, 11.762], [0.257, 6.5, 6.943], [0.447, 4.026, 0.06], [11.391, 6.261, 9.933], [3.071, 0.663, 8.527], [1.106, 0.921, 11.129], [6.92, 3.689, 9.597], [5.234, 1.829, 10.484], [2.656, 2.737, 1.395], [9.71, 4.499, 8.27], [9.27, 4.535, 11.426], [7.155, 2.659, 0.683], [7.198, 5.253, 7.069], [8.234, 3.346, 3.487]], "Si": [[1.933, 1.569, 7.261], [9.424, 10.474, 5.83], [5.979, 3.395, 11.218], [11.738, 1.427, 2.713], [2.283, 1.115, 2.321], [11.057, 4.582, 10.742], [8.037, 1.792, 6.418], [3.925, 2.215, 9.175], [4.866, 4.751, 4.324], [10.655, 5.772, 2.077], [10.762, 9.431, 2.715], [1.581, 5.175, 6.758], [8.621, 8.221, 2.998], [7.165, 3.915, 2.152], [3.666, 0.941, 4.361], [6.384, 5.895, 5.55], [10.721, 6.17, 8.22], [3.615, 6.505, 7.399], [11.415, 3.558, 1.677], [3.801, 2.923, 5.791], [7.921, 6.858, 7.891], [10.927, 7.564, 11.227], [2.737, 7.156, 2.421], [7.476, 7.531, 0.96], [8.922, 2.804, 0.091], [8.576, 5.498, 1.039], [1.711, 2.731, 11.533], [10.384, 11.592, 1.775], [5.461, 1.865, 3.203], [7.589, 9.962, 4.204], [9.551, 9.439, 8.001], [9.531, 1.481, 10.164], [5.84, 4.371, 8.165], [4.458, 11.404, 7.864], [0.279, 0.008, 7.26], [6.959, 1.781, 9.491], [0.696, 8.27, 1.866], [10.149, 0.784, 6.229], [9.396, 4.13, 4.59], [7.373, 9.466, 9.145], [6.017, 1.281, 7.43], [8.614, 4.053, 6.81], [4.694, 7.138, 3.613], [1.686, 9.452, 0.083], [5.963, 6.946, 9.566], [7.667, 1.733, 4.094], [11.607, 10.209, 9.688], [3.944, 4.167, 1.462], [1.142, 7.262, 9.851], [8.085, 11.787, 2.633], [1.662, 3.878, 2.68], [5.247, 9.201, 4.749], [1.398, 9.965, 6.296], [3.664, 10.758, 5.638], [3.312, 7.736, 0.141], [1.491, 0.081, 9.432], [1.331, 3.472, 8.479], [9.76, 6.391, 4.092], [4.871, 0.21, 11.387], [10.807, 7.364, 5.904], [8.414, 4.761, 9.77], [5.416, 6.74, 11.87], [5.45, 7.829, 6.578], [6.408, 0.941, 1.259], [11.341, 9.44, 4.99], [1.527, 3.545, 5.075], [5.214, 10.222, 9.854], [1.334, 5.634, 0.462], [11.226, 2.437, 4.798], [2.436, 11.721, 0.259], [11.155, 0.092, 11.284], [1.561, 7.799, 7.594], [8.474, 7.944, 10.764], [3.562, 5.071, 10.313], [10.856, 3.152, 8.976]]}}, "run_times": ["melt and quenches on learned NEPs in LAMMPS, and an anneal on PET-MAD-S 1.6, 6 runs (100 atoms): 2,392 to 3,374 s each on 4 vCPUs (Intel Xeon).", "r²SCAN+rVV10 relaxation in VASP, 6 runs (100 atoms): 565 to 1,576 s each on 16 vCPUs (AMD EPYC, Intel Xeon).", "r²SCAN response to a field in VASP, with no result, 2 runs: 54 to 87 s each on 16 vCPUs (AMD EPYC, Intel Xeon).", "r²SCAN+rVV10 elastic constants in VASP, 6 runs (100 atoms): 819 to 1,291 s each on 16 vCPUs (AMD EPYC, Intel Xeon).", "HSE06 levels in VASP, 4 runs (100 atoms): 107 to 173 s each on 16 vCPUs (AMD EPYC, Intel Xeon).", "r²SCAN optical spectrum in VASP, 4 runs (100 atoms): 337 to 774 s each on 16 vCPUs (AMD EPYC).", "r²SCAN response to a field in VASP, 2 runs (100 atoms): 1,398 to 2,425 s each on 16 vCPUs (AMD EPYC).", "r²SCAN+rVV10 force constants in VASP, 2 runs (100 atoms): 644 to 675 s each on 16 vCPUs (AMD EPYC)."]}